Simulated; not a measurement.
{"formula": "ScSI", "space_group": "Pmmn", "property": "relaxed structure and ground state", "method": {"name": "r²SCAN0", "program": "dft", "in_general": "The crystal is relaxed with density functional theory in a plane-wave PAW code, using r²SCAN0, a hybrid of r²SCAN with a quarter of exact exchange, with spin. DFT starts from a learned potential's guess (PET-MAD or PET-OMat) where that lies near the starting structure, and from the starting structure too where the guess goes far. A few collinear magnetic orders are tried wherever a moment survives, and the relaxation keeps the starting symmetry unless such an order lowers it. All this is at 0 K, for perfectly ordered crystals, without zero-point energy, spin–orbit coupling, a Hubbard U or long-range dispersion forces. Here r²SCAN relaxes each crystal first and searches its magnetic orders. r²SCAN0 then relaxes it again on a coarser k-mesh, and its energy is corrected to the usual mesh by the change that r²SCAN shows between the two. In HSE06, where we tested it, that leaves an error of about 2 meV per atom in an insulator, and up to 20 in a metal. Where both functionals give a crystal no moments and a gap of over 0.15 eV, and r²SCAN shows that the coarser mesh displaces its structure, that is corrected in the same way.", "caveats": ["Here k is in the reciprocal axes of the conventional cell. r²SCAN0 is meant for wide gaps. In our tests, those that it put under 5 eV were 0.8 eV too wide on average.", "Spin–orbit coupling, which is left out, may narrow this gap. In our tests on 207 iodides, pooled over methods from PBE and r²SCAN to hybrids and G₀W₀, it took 0.2 eV off the gap in the median, and up to 0.5."]}, "values": {"volume_Å3_per_atom": 31.02, "density_g_per_cm3": 3.64, "formation_energy_eV_per_atom": -1.996, "band_gap_eV": 3.75, "least_direct_gap_eV": 3.83, "magnetic_order": "none"}, "structure": {"origin_choice": 2, "cell": {"a": 3.916, "b": 5.068, "c": 9.379}, "sites": [["Sc", "2a", 0.25, 0.25, 0.1092], ["S", "2b", 0.25, 0.75, 0.0699], ["I", "2b", 0.25, 0.75, 0.6659]], "relaxed_in": "r²SCAN0", "starting_structure": "a calculated one, made by putting other elements into a structure from the Materials Project or the Crystallography Open Database and relaxing it with the learned potential PET-OMat", "before_relaxation": {"space_group": "Pmmn", "origin_choice": 2, "cell": {"a": 3.927, "b": 5.105, "c": 10.147}, "sites": [["Sc", "2a", 0.25, 0.25, 0.0992], ["S", "2b", 0.25, 0.75, 0.0671], ["I", "2b", 0.25, 0.75, 0.6909]]}}, "notes_on_the_results": {"notes": ["Relaxed ScSI: space group Pmmn, 6 atoms in the primitive cell, 31.02 Å³ per atom, 3.64 g/cm³", "Neighbours: Sc has 4 S (2 at 2.56 and 2 at 2.58 Å) and 2 I at 2.88 Å [ScS₄I₂ octahedron, angles 85 to 99°]. S has 4 Sc (2 at 2.56 and 2 at 2.58 Å). I has 2 Sc at 2.88 Å (86° apart). The shortest Sc–Sc distance is 3.80 Å.", "The strongest bonds, judged by their lengths, form layers, and the shortest contact between those is I–I at 4.47 Å.", "DFT ends in this structure both from the starting structure and from a learned potential's guess. Those two relaxations were in r²SCAN, from whose result r²SCAN0 went on.", "Formation energy: −1.996 eV per atom, from hcp Sc (space group P6_3/mmc, ferromagnetic in the lowest state that our search found in r²SCAN0, unlike the real metal), orthorhombic S₈ (space group Fddd) and solid I₂ (space group Cmce).", "Magnetism: no moments.", "r²SCAN had relaxed the crystal to 31.14 Å³ per atom.", "Band gap (r²SCAN0): 3.75 eV, indirect, from Γ to a point near k = (0.25, 0, 0.5). The least direct gap is 3.83 eV, at Γ. Spin–orbit coupling, which is left out, may narrow this gap. In our tests on 207 iodides, pooled over methods from PBE and r²SCAN to hybrids and G₀W₀, it took 0.2 eV off the gap in the median, and up to 0.5. On this structure r²SCAN's gap is 2.14 eV, and direct. Here k is in the reciprocal axes of the conventional cell. r²SCAN0 is meant for wide gaps. In our tests, those that it put under 5 eV were 0.8 eV too wide on average."]}, "run_times": {"this_calculation": ["r²SCAN single point, 4 runs (6 atoms): from 4 s (24 k-points) to 6 s (210 k-points) on 4 vCPUs (AMD EPYC), summing to 21 s.", "r²SCAN relaxation, 4 runs (6 atoms): from 6 s (36 k-points, 6 steps) to 19 s (210 k-points, 4 steps) on 4 vCPUs, summing to 40 s.", "r²SCAN0 relaxation (6 atoms, 24 k-points, 5 steps): 20 s on 16 vCPUs (AMD EPYC).", "r²SCAN single point with band energies, 2 runs (6 atoms, 48 k-points): 4 s (bands at 19 k-points) and 7 s (bands at 84 k-points) on 4 vCPUs (AMD EPYC).", "r²SCAN0 single point with band energies (6 atoms, 64 k-points, bands at 4 k-points): 26 s on 16 vCPUs (Intel Xeon).", "Together these used 17 vCPU-minutes."]}}